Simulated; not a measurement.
{"material": "amorphous SiO₂/largely crystalline HfO₂ with an oxide layer of Na", "family": "dipole layers between amorphous silica and largely crystalline hafnia", "design": {"dopant": "Na", "codopant": null, "share": 50}, "added_cations_1e14_per_cm2": {"Na": 7.26}, "method": "Learned potentials made this structure. NEP89 quenched the two films, and PET-MAD relaxed them, and then, with every mass set to 25 u, melted the middle of the stack at 5000 K, held it at 3200 K for 4.5 ps, cooled it to 1400 K in 9 ps and then to 100 K, and relaxed it. r²SCAN at 500 eV (PAW, Γ point, dipole correction) then relaxed it for up to 12 steps, towards 0.12 eV/Å. Atoms tagged 0 stayed where the potentials put them, and those tagged 2 moved as one body. The undoped stacks' and crystalline oxides' values were calculated beforehand in the DFT code, with the same PAW files. A threshold shift is the vacuum step of a blank, which is the same stack with a layer of HfO₂, less this stack's.", "check_against_measurements": "This method missed its check: for six elements, differences between mean shifts were 0.32 V off, where 0.25 was allowed and predicting no change gives 0.44. That supports a large change's direction, and not its size. The other quantities are unchecked. No measured shift was compared for Na.", "limits": "There is no silicon channel, gate metal or fixed charge, and the layer was put at the interface by hand. The potentials have no explicit long-range electrostatics. PET-MAD's energies favour large dipoles more than r²SCAN's do, so it probably exaggerates differences between layers. The slab's free faces can set its gap. The melt's height is fixed by an assumed volume for each oxide, which the added thickness mostly repeats.", "note": "This is one small glass. Its step scatters from glass to glass by 0.6 to 1.2 V, depending on the layer, so only the mean of many is a prediction. A state's shares are as the DFT code divides it among the atoms, and another division would give other shares.", "zero_of_the_shifts": "The blank only adds HfO₂ to HfO₂, which should shift nothing, yet its vacuum step lies 0.26 ± 0.05 V from that of the stack with no layer, for an unknown cause. So the zero of these shifts is unsure by about that much, and those from the blank were mostly more negative than the measured ones.", "threshold_shift_of_all_cells_V": {"mean": -1.595, "standard_error": 0.097, "cells": 127, "mean_from_the_stack_with_no_layer": -1.33}, "r2SCAN": {"vacuum_step_hafnia_less_silica_eV": -1.145, "slab_gap_eV": 3.479, "highest_filled_state_shares": {"Si": 0.05, "O": 0.93, "Hf": 0.0, "Na": 0.01}, "lowest_empty_state_shares": {"Si": 0.0, "O": 0.38, "Hf": 0.61, "Na": 0.0}, "threshold_shift_V": -0.481, "largest_force_left_eV_per_angstrom": 0.11, "dopants": {"Na": {"effective_coordination_number": 4.29, "oxygen_bond_angstrom": 2.364, "share_of_its_oxygens_on_Si": 0.53, "share_of_its_oxygens_on_Hf": 0.53}}, "Si_O_Si_bridges": 44, "oxygens_on_one_Si": 8, "O_O_bonds": 0}, "structure_from_the_learned_potentials": {"cell_angstrom": [10.5, 10.5, 28.0], "elements": "Si Si O O Si O O Si O Si Si Si O O O O Si Si O O O O Si O O O O O Si O Si O O O O O Si O Si O Si O O O O O O O O O Si O Si Si Si Si O Si O O O O O Si Si O O O O O O Si O O O O O O Hf O O O O O Hf O O Hf O Hf O O Hf O O O Hf Hf O Hf Hf O O Hf O O O O Hf Hf O Hf Hf Hf O O O O Hf O O O O O O O Hf O Hf Hf O O Hf O O O O Hf Hf Hf O Hf O O Na Na O O Na Na Na O Na O Na Na", "tags": "100111101110010111010010101001011010100111000111111010001110000100111010112212212112222221111121121222211212222121211112221111112122212121211122111111111111", "positions_angstrom": [[7.166, 4.834, 12.965], [10.06, 7.42, 6.222], [2.42, 7.739, 7.36], [3.608, 8.02, 9.668], [9.042, 2.366, 13.188], [0.636, 3.357, 9.468], [6.225, 5.722, 9.94], [6.4, 3.985, 6.768], [7.58, 0.454, 11.019], [2.142, 1.301, 12.08], [7.592, 10.313, 12.521], [7.18, 6.887, 5.916], [9.618, 8.591, 7.274], [3.767, 1.058, 12.335], [2.889, 2.609, 8.284], [0.662, 9.229, 9.499], [0.556, 3.434, 11.09], [7.362, 4.457, 9.558], [6.654, 5.325, 5.826], [0.282, 5.002, 11.527], [2.307, 5.9, 5.565], [6.117, 7.909, 5.185], [5.0, 5.231, 10.917], [0.992, 3.598, 6.759], [4.156, 4.182, 9.972], [8.722, 7.001, 5.356], [9.846, 7.285, 10.643], [6.251, 1.048, 8.332], [8.091, 9.01, 7.639], [5.672, 4.664, 12.288], [3.432, 8.661, 8.211], [1.912, 0.672, 10.581], [1.416, 0.8, 13.368], [0.709, 1.144, 8.206], [6.971, 3.235, 10.42], [4.889, 4.062, 7.338], [9.435, 5.811, 11.023], [2.571, 5.163, 8.039], [4.986, 8.916, 5.81], [1.69, 7.906, 11.561], [1.503, 0.058, 9.141], [9.963, 9.547, 11.922], [0.806, 8.001, 5.318], [0.138, 6.085, 6.983], [6.625, 2.439, 6.187], [6.042, 0.17, 13.061], [8.494, 0.837, 13.447], [8.292, 5.726, 12.181], [9.835, 2.604, 11.8], [8.839, 5.103, 9.739], [3.28, 7.826, 11.242], [2.778, 10.134, 8.203], [0.238, 8.61, 10.959], [1.266, 2.675, 8.093], [3.678, 4.028, 8.405], [6.469, 0.862, 6.707], [3.945, 6.349, 11.466], [4.486, 10.228, 12.949], [7.737, 3.356, 13.306], [7.447, 4.266, 7.968], [7.717, 10.283, 6.651], [4.834, 8.659, 7.416], [3.55, 8.438, 5.124], [6.657, 0.081, 9.678], [1.484, 5.181, 6.813], [7.299, 7.582, 7.401], [1.93, 2.927, 11.789], [7.706, 9.414, 9.121], [9.869, 2.605, 14.567], [5.354, 0.035, 5.783], [4.041, 8.809, 12.28], [2.321, 7.546, 5.746], [2.458, 2.726, 16.955], [7.745, 0.814, 19.112], [3.696, 4.408, 22.825], [6.142, 7.902, 22.873], [7.23, 2.284, 16.678], [6.461, 6.15, 21.061], [7.578, 0.903, 21.341], [5.378, 7.628, 15.678], [3.741, 6.147, 20.865], [5.129, 3.615, 18.045], [2.695, 8.126, 19.272], [8.995, 9.65, 20.864], [7.579, 4.402, 21.347], [8.949, 7.903, 22.822], [3.695, 0.903, 22.816], [2.33, 7.9, 21.343], [6.137, 0.898, 22.866], [1.102, 4.196, 17.192], [9.686, 0.291, 17.024], [3.152, 9.728, 17.069], [8.815, 6.01, 18.688], [0.827, 5.25, 15.594], [8.943, 0.905, 22.817], [7.654, 8.806, 13.197], [0.494, 7.147, 16.32], [10.243, 6.15, 22.45], [10.029, 8.28, 17.78], [2.33, 4.402, 21.347], [4.995, 9.648, 22.445], [6.46, 2.653, 21.059], [1.215, 9.651, 21.063], [3.523, 2.618, 18.648], [0.222, 5.817, 18.117], [6.14, 4.398, 22.876], [5.075, 6.294, 18.359], [8.989, 2.656, 20.865], [4.992, 6.149, 22.453], [2.327, 0.902, 21.345], [3.74, 2.658, 20.866], [6.278, 7.514, 17.487], [7.582, 7.9, 21.346], [3.464, 8.429, 15.66], [1.211, 6.15, 21.056], [4.069, 10.028, 14.524], [1.627, 8.19, 14.981], [7.766, 7.761, 19.126], [6.721, 2.545, 18.62], [8.947, 4.408, 22.823], [3.743, 9.648, 20.86], [1.21, 2.651, 21.055], [2.537, 0.868, 19.238], [9.972, 3.214, 17.531], [2.423, 4.414, 19.057], [7.79, 6.225, 16.965], [9.15, 2.009, 16.304], [5.313, 10.017, 10.231], [10.242, 9.65, 22.452], [3.219, 6.309, 18.726], [0.892, 7.898, 22.873], [0.886, 0.902, 22.874], [4.992, 2.651, 22.452], [5.059, 1.227, 18.77], [0.89, 4.398, 22.873], [7.712, 4.352, 19.175], [3.699, 7.901, 22.815], [4.063, 9.938, 18.846], [10.241, 2.651, 22.45], [7.698, 7.575, 14.741], [5.806, 9.271, 18.235], [8.473, 9.577, 18.119], [6.466, 9.649, 21.053], [8.989, 6.153, 20.864], [0.077, 9.67, 13.964], [1.046, 9.867, 18.428], [6.952, 5.72, 14.303], [2.637, 6.787, 16.882], [6.207, 4.542, 16.147], [6.127, 0.16, 15.569], [5.227, 2.115, 11.016], [9.602, 7.352, 14.88], [1.015, 6.206, 13.393], [7.626, 8.943, 16.374], [6.025, 7.863, 9.449], [2.485, 1.132, 15.277]]}, "structure_after_r2SCAN": {"cell_angstrom": [10.5, 10.5, 28.0], "elements": "Si Si O O Si O O Si O Si Si Si O O O O Si Si O O O O Si O O O O O Si O Si O O O O O Si O Si O Si O O O O O O O O O Si O Si Si Si Si O Si O O O O O Si Si O O O O O O Si O O O O O O Hf O O O O O Hf O O Hf O Hf O O Hf O O O Hf Hf O Hf Hf O O Hf O O O O Hf Hf O Hf Hf Hf O O O O Hf O O O O O O O Hf O Hf Hf O O Hf O O O O Hf Hf Hf O Hf O O Na Na O O Na Na Na O Na O Na Na", "tags": "100111101110010111010010101001011010100111000111111010001110000100111010112212212112222221111121121222211212222121211112221111112122212121211122111111111111", "positions_angstrom": [[7.199, 4.977, 12.944], [10.06, 7.42, 6.222], [2.42, 7.739, 7.36], [3.652, 8.053, 9.669], [9.06, 2.506, 13.12], [0.62, 3.406, 9.417], [6.225, 5.76, 9.906], [6.4, 3.985, 6.768], [7.656, 0.561, 10.93], [2.132, 1.381, 12.016], [7.594, 10.475, 12.448], [7.18, 6.887, 5.916], [9.618, 8.591, 7.274], [3.76, 1.156, 12.193], [2.889, 2.609, 8.284], [0.689, 9.222, 9.449], [0.545, 3.512, 11.031], [7.364, 4.501, 9.55], [6.654, 5.325, 5.826], [0.292, 5.077, 11.468], [2.307, 5.9, 5.565], [6.117, 7.909, 5.185], [5.018, 5.272, 10.906], [0.992, 3.598, 6.759], [4.16, 4.221, 9.968], [8.722, 7.001, 5.356], [9.861, 7.345, 10.576], [6.251, 1.048, 8.332], [8.091, 9.01, 7.639], [5.703, 4.768, 12.293], [3.432, 8.661, 8.211], [1.878, 0.698, 10.552], [1.439, 0.914, 13.329], [0.709, 1.144, 8.206], [6.964, 3.302, 10.438], [4.889, 4.062, 7.338], [9.447, 5.876, 10.958], [2.571, 5.163, 8.039], [4.986, 8.916, 5.81], [1.718, 7.93, 11.522], [1.502, 0.064, 9.123], [10.032, 9.608, 11.874], [0.806, 8.001, 5.318], [0.138, 6.085, 6.983], [6.625, 2.439, 6.187], [6.05, 0.375, 12.924], [8.5, 0.986, 13.381], [8.303, 5.837, 12.107], [9.802, 2.699, 11.702], [8.846, 5.147, 9.692], [3.312, 7.876, 11.242], [2.778, 10.134, 8.203], [0.273, 8.643, 10.919], [1.266, 2.675, 8.093], [3.678, 4.028, 8.405], [6.469, 0.862, 6.707], [3.982, 6.406, 11.47], [4.512, 10.368, 12.833], [7.781, 3.512, 13.302], [7.447, 4.266, 7.968], [7.717, 10.283, 6.651], [4.834, 8.659, 7.416], [3.55, 8.438, 5.124], [6.691, 0.107, 9.668], [1.484, 5.181, 6.813], [7.299, 7.582, 7.401], [1.919, 2.996, 11.707], [7.701, 9.412, 9.117], [9.975, 2.778, 14.432], [5.354, 0.035, 5.783], [4.04, 8.895, 12.278], [2.321, 7.546, 5.746], [2.657, 3.11, 16.76], [7.873, 1.189, 18.967], [3.847, 4.805, 22.669], [6.292, 8.3, 22.716], [7.383, 2.66, 16.564], [6.612, 6.548, 20.904], [7.729, 1.3, 21.184], [5.488, 7.925, 15.573], [3.891, 6.544, 20.708], [5.266, 4.012, 17.939], [2.809, 8.509, 19.114], [9.146, 10.047, 20.707], [7.73, 4.799, 21.19], [9.1, 8.3, 22.665], [3.846, 1.3, 22.659], [2.48, 8.297, 21.186], [6.287, 1.295, 22.709], [1.269, 4.55, 17.014], [9.833, 0.59, 16.919], [3.207, 10.016, 16.917], [8.952, 6.428, 18.538], [0.902, 5.566, 15.412], [9.094, 1.302, 22.661], [7.633, 8.974, 13.099], [0.555, 7.445, 16.16], [10.394, 6.547, 22.293], [10.086, 8.542, 17.691], [2.481, 4.799, 21.19], [5.145, 10.046, 22.288], [6.611, 3.05, 20.902], [1.366, 10.048, 20.906], [3.659, 2.997, 18.486], [0.325, 6.128, 17.941], [6.291, 4.795, 22.72], [5.155, 6.644, 18.213], [9.139, 3.053, 20.708], [5.143, 6.546, 22.296], [2.477, 1.3, 21.189], [3.89, 3.056, 20.71], [6.363, 7.886, 17.401], [7.732, 8.297, 21.19], [3.532, 8.693, 15.536], [1.362, 6.547, 20.899], [4.139, 10.278, 14.421], [1.693, 8.487, 14.865], [7.844, 8.145, 18.999], [6.841, 2.923, 18.485], [9.098, 4.805, 22.666], [3.894, 10.045, 20.704], [1.36, 3.048, 20.899], [2.643, 1.254, 19.074], [10.188, 3.51, 17.371], [2.542, 4.774, 18.914], [7.885, 6.613, 16.82], [9.292, 2.31, 16.212], [5.362, 10.058, 10.279], [10.393, 10.047, 22.295], [3.313, 6.673, 18.596], [1.042, 8.296, 22.716], [1.036, 1.3, 22.718], [5.142, 3.048, 22.295], [5.172, 1.597, 18.57], [1.041, 4.796, 22.716], [7.862, 4.753, 19.019], [3.85, 8.298, 22.658], [4.136, 10.316, 18.677], [10.392, 3.048, 22.293], [7.717, 7.794, 14.685], [5.876, 9.642, 18.105], [8.57, 9.935, 17.983], [6.616, 10.046, 20.896], [9.14, 6.55, 20.708], [0.026, 9.876, 13.915], [1.132, 10.174, 18.327], [7.017, 5.916, 14.246], [2.723, 7.053, 16.741], [6.252, 4.911, 16.105], [6.207, 0.515, 15.426], [5.204, 2.158, 10.879], [9.636, 7.64, 14.767], [1.012, 6.411, 13.282], [7.712, 9.288, 16.258], [6.036, 7.896, 9.475], [2.498, 1.365, 15.219]]}, "run_times": ["melt and quench of 2 cells with the learned potential PET-MAD, 64 runs (156 atoms): 2,113 to 5,849 s each on 4 vCPUs (AMD EPYC, Intel Xeon).", "r²SCAN relaxation, 127 runs (156 atoms): 108 to 734 s each on 16 vCPUs (AMD EPYC, Intel Xeon).", "HSE06 single point, 4 runs (156 atoms): 373 to 751 s each on 16 vCPUs (AMD EPYC, Intel Xeon)."]}